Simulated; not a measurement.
{"formula": "Cs2LaTbS4", "space_group": "P2/m", "property": "relaxed structure and formation energy", "method": {"name": "r²SCAN+rVV10", "program": "our DFT code"}, "notes": ["A learned potential took the relaxation's first steps, and DFT finished it. No distortion of lower symmetry was looked for, except any that an order of spins or orbitals brings, so the crystal may be unstable against one.", "The hull is built from a list of measured and predicted phases of these elements, in the same method. Most of those were relaxed by a learned potential and then loosely by DFT, which in a few left the potential's cell as it was.", "A label such as Cs1 counts that element's sites, in the structure's order.", "The formation energy is relative to bcc Cs, double hcp La, hcp Tb (taken without spin, though weak 5d moments would lower that metal by about 20 meV per atom in r²SCAN with 4f frozen) and orthorhombic S₈.", "Our list of phases has no other structure of this formula, so none was compared.", "Tb is calculated as trivalent, with its 4f electrons held in the core, so their moment and levels are left out. Its PAW file is pslibrary's, regenerated with an added f projector that was set by agreement with VASP.", "Holding 4f in the core leaves false steps in formation energy from one lanthanide to the next. The energy above the hull mostly cancels these steps. A frozen 4f shell overstates the lanthanides' contraction. In our r²SCAN tests against measured cells, insulators' volumes were typically 2% too large with Pr or Nd and 1 to 2% too small with Dy to Tm, against 0.5% too large with Y, La or Lu.", "The gap in r²SCAN+rVV10 is usually too narrow, but the 4f levels that are left out, above all Pr's and Tb's, can really lie inside a wide gap, and make the real one narrower still."], "values": {"formation_energy_eV_per_atom": -2.176, "energy_above_hull_meV_per_atom": 12, "band_gap_eV": 2.55, "gap_is_direct": true, "least_direct_gap_eV": 2.55, "density_g_per_cm3": 4.7, "volume_Å3_per_atom": 30.56, "magnetic_order_without_4f_moments": "none", "dimensions_of_bonding": 3, "is_polar": false, "nearest_neighbours_Å": {"Tb–S": 2.78, "La–S": 2.89, "Cs–S": 3.45}, "neighbours": {"Cs1": "6 S (4 at 3.53 and 2 at 3.54 Å)", "Cs2": "6 S (2 at 3.45 and 4 at 3.46 Å)", "La": "6 S (4 at 2.89 and 2 at 2.90 Å) [LaS₆ octahedron, angles 83 to 97°]", "Tb": "6 S (2 at 2.78 and 4 at 2.81 Å) [TbS₆ octahedron, angles 84 to 96°]", "S1": "1 Tb at 2.78 Å, 2 La at 2.89 Å and 3 Cs (2 at 3.46 and 1 at 3.54 Å)", "S2": "2 Tb at 2.81 Å, 1 La at 2.90 Å and 3 Cs (1 at 3.45 and 2 at 3.53 Å)"}, "lowest_mixture_of_other_formulas": [{"formula": "CsTbS2", "space_group": "P6_3/mmc", "share_of_atoms": 0.5, "formation_energy_eV_per_atom": -2.178, "structure_is_from": "the Materials Project"}, {"formula": "CsLaS2", "space_group": "P6_3/mmc", "share_of_atoms": 0.5, "formation_energy_eV_per_atom": -2.196, "structure_is_by_analogy": true}], "energy_above_that_mixture_meV_per_atom": 12}, "structure": {"cell": {"a": 7.263, "b": 4.188, "c": 8.391, "beta": 106.7}, "sites": [["Cs", "1a", 0, 0, 0], ["Cs", "1e", 0.5, 0.5, 0], ["La", "1f", 0, 0.5, 0.5], ["Tb", "1g", 0.5, 0, 0.5], ["S", "2m", 0.2406, 0, 0.6879], ["S", "2n", 0.282, 0.5, 0.3154]], "relaxed_in": "r²SCAN+rVV10", "before_relaxation": {"source": "a calculated one from the Alexandria database", "space_group": "P2/m", "cell": {"a": 7.343, "b": 4.238, "c": 8.436, "beta": 106.83}, "sites": [["Cs", "1a", 0, 0, 0], ["Cs", "1e", 0.5, 0.5, 0], ["La", "1f", 0, 0.5, 0.5], ["Tb", "1g", 0.5, 0, 0.5], ["S", "2m", 0.2389, 0, 0.6855], ["S", "2n", 0.2819, 0.5, 0.3172]]}}, "notes_on_the_results": {"notes": ["Through its 6 S, La shares edges with 2 La and 4 Tb. Through its 6 S, Tb shares edges with 4 La and 2 Tb. That count leaves out Cs.", "No moments survive from a start with parallel spins.", "The band gap is direct, at Γ."], "on_the_method": {"known_error": "On compounds with a large volume per atom in our tests, it missed measured formation enthalpies by 0.06 eV per atom and volumes by 1.7% on average. Its competing phases and elements may have used any of our builds. Put on one zero, their energies agreed within 0.13 meV per atom in nine of ten, but about one magnetic run in fifty ended in another state."}}, "run_times": {"relaxation_and_ground_state": ["The learned potential PET-OMat, first guess at the structure, which DFT may not use (8 atoms): 7 s on 4 vCPUs (Intel Xeon).", "Our DFT code, r²SCAN+rVV10 single point, 2 runs (8 atoms): 25 s (160 k-points) and 26 s (36 k-points, spin-polarised) on 4 vCPUs (Intel Xeon).", "Our DFT code, r²SCAN+rVV10 relaxation (8 atoms, 36 k-points, 4 steps): 22 s on 4 vCPUs (Intel Xeon).", "Our DFT code, r²SCAN+rVV10 single point with band energies (8 atoms, 36 k-points, bands at 100 k-points): 8 s on 16 vCPUs (Intel Xeon).", "Our DFT code, r²SCAN+rVV10 single point with band energies (8 atoms, 36 k-points, bands at 20 k-points): 16 s on 4 vCPUs (Intel Xeon).", "Together these used 8.5 vCPU-minutes."]}}